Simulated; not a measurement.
{"formula": "CaRh6In5", "space_group": "Cmmm", "property": "orbital make-up of the electronic states", "method": {"name": "r²SCAN, with Löwdin's projections of the states", "program": "our DFT code", "known_error": "In our tests on 61 crystals, our DFT code and VASP agreed within 0.05 eV on a centre and 1 point on a share nine times in ten, but another choice of orbitals often changes a share by 10 to 60% of itself, and typically moves a centre by 0.1 eV, or by 0.3 for an early metal's d and 0.7 for a metal's p."}, "notes": ["Our DFT code projects the states on free atoms' orbitals, made orthogonal by Löwdin's method, and our own script averages over energy, so counts and shares are approximate.", "A shell's centre is the mean energy of the middle 80% of its filled states, over all its element's atoms, and its marks are the means around their 10% and 90% points. Its count includes its share of the bonds, so a formally empty shell has one too.", "Energies are from the Fermi level, and states are counted down to −12 eV, or −17 for In 5s and In 5p. A shell may have gaps between its marks, so its centre is a mean and needn't be a level. Weight in a distant band can pull a mark far out, and the centre too.", "Densities of states are of both spins, and are converged to about 5%, except beside narrow peaks and in dips. Those at the Fermi level are averaged over about 0.1 eV, so beside a steep edge they take in its tail.", "The rest of the states lies in shells that aren't named, such as most elements' outer s, or in no orbital, as between the atoms. Most metals' empty p shells aren't projected on, so their neighbours' counts and shares take in part of that weight.", "The empty d shell of Ca is projected on for the shares, and not for the counts.", "The d shell of Ca is wide enough to take in part of the neighbours' states, so its weight at the Fermi level can be too high.", "These states are calculated without spin–orbit coupling, which would split In 5p."], "structure": {"cell": {"a": 4.558, "b": 13.684, "c": 6.466}, "sites": [["Ca", "2a", 0, 0, 0], ["Rh", "4l", 0, 0.5, 0.2639], ["Rh", "8n", 0, 0.172, 0.2551], ["In", "2d", 0, 0, 0.5], ["In", "4i", 0, 0.3364, 0], ["In", "4j", 0, 0.3345, 0.5]], "relaxed_in": "r²SCAN", "starting_structure": "a calculated one from the Alexandria database"}, "values": {"filled_shells": {"Rh 4d": {"electrons_per_atom": 8.5, "centre_eV": -2.38, "lower_mark_eV": -4.1, "upper_mark_eV": -1.2}, "In 5s": {"electrons_per_atom": 1.0, "centre_eV": -6.7, "lower_mark_eV": -8.8, "upper_mark_eV": -3.6}, "In 5p": {"electrons_per_atom": 2.0, "centre_eV": -3.79, "lower_mark_eV": -7.3, "upper_mark_eV": -1.3}}, "states_at_the_fermi_level_per_eV_per_atom": 0.22, "mean_states_per_eV_per_atom_in_ranges_from_the_fermi_level": {"−1.5 to 0 eV": 0.64, "−0.3 to 0 eV": 0.18, "0 to 0.3 eV": 0.38, "0 to 1.5 eV": 0.43}, "shares_at_the_fermi_level_percent": {"Rh 4d": 60, "In 5p": 27, "Ca 3d": 4, "In 5s": 2, "the rest": 7}, "states_at_the_fermi_level_per_eV_per_atom_of_its_element": {"Ca 3d": 0.1, "Rh 4d": 0.26, "In 5s": 0.012, "In 5p": 0.14}}, "ground_state": {"method": "r²SCAN", "program": "our DFT code", "energy_above_hull_meV_per_atom": 0, "magnetic_order": "none"}, "notes_on_the_results": {"notes": ["Within 1.5 eV of the Fermi level the density of states, per eV and atom and averaged over about 0.1 eV, is highest (2.10) at the lower end of that range. Within 1.5 eV of the Fermi level it is lowest (0.17) at −0.20 eV."]}, "run_times": {"this_property": ["Our DFT code, r²SCAN single point with density of states, 2 runs (12 atoms, 384 k-points, 2,250-point k-mesh for the density of states): 48 to 51 s each on 16 vCPUs (AMD EPYC).", "Of these, the runs added for the analysis of the shells (methods run: r²SCAN) used 14 vCPU-minutes.", "Of these, the runs added for the analysis of the Fermi level (methods run: r²SCAN) used 13 vCPU-minutes.", "A calculation may also rest on runs that weren't added for it."]}}